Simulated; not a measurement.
{"formula": "Ba6Sr2Ir", "space_group": "Immm", "property": "orbital make-up of the electronic states", "method": {"name": "r²SCAN, with Löwdin's projections of the states", "program": "our DFT code", "known_error": "In our tests on 61 crystals, our DFT code and VASP agreed within 0.05 eV on a centre and 1 point on a share nine times in ten, but another choice of orbitals often changes a share by 10 to 60% of itself, and typically moves a centre by 0.1 eV, or by 0.3 for an early metal's d and 0.7 for a metal's p."}, "notes": ["Our DFT code projects the states on free atoms' orbitals, made orthogonal by Löwdin's method, and our own script averages over energy, so counts and shares are approximate.", "The values leave out spin–orbit coupling.", "The remaining notes are on the crystal's structure and ground state.", "r²SCAN can give a metal moments that are too large, or that the real one lacks, and can choose the wrong order."], "caution": "Some of these results are doubtful; see the notes after them.", "values": {"filled_shells": null, "shares_at_the_fermi_level_percent": null}, "structure": {"cell": {"a": 9.047, "b": 9.074, "c": 12.671}, "sites": [["Ba", "4i", 0, 0, 0.2397], ["Ba", "8n", 0.2377, 0.2372, 0], ["Sr", "4j", 0.5, 0, 0.2487], ["Ir", "2a", 0, 0, 0]], "relaxed_in": "r²SCAN", "starting_structure": "a calculated one from the Alexandria database"}, "ground_state": {"method": "r²SCAN", "program": "our DFT code", "energy_above_hull_meV_per_atom": 0, "magnetic_order": "ferromagnetic", "kind_of_order_is_decided_in_this_method": false}, "notes_on_the_results": {"notes": ["A run for this analysis departs from the ground state's: a moment differs by 0.40 μB. So one of the two isn't converged, or they are in different states. For that reason its figures, which follow, don't count as the crystal's values. Filled states per atom, of the shells that this analysis covers, with their centre, and in brackets their mean energies around the 10% and the 90% mark: Ba 5p, 6.0 electrons at −14.44 eV (−14.61 to −14.30); Ir 5d, 8.9 electrons at −2.18 eV (−2.31 to −1.94). Energies are from the Fermi level, and states are counted down to −12 eV, or −17 for Ba 5p. A shell may have gaps between its marks, and a little weight in a distant band can pull either one far out.", "A run for this analysis departs from the ground state's: a moment differs by 0.40 μB. So one of the two isn't converged, or they are in different states. For that reason its figures, which follow, don't count as the crystal's values. States at the Fermi level, per eV and per atom of each element: Ba 5d 0.730, Sr 4d 0.777 and Ir 5d 0.123. So the states there are 58% Ba 5d, 21% Sr 4d, 2% Ir 5d and 20% in other orbitals. The d shells of Ba and Sr are wide enough to take in part of their neighbours' states, so their shares can be too high. All the states, of both spins, per eV and atom: 0.839 at the Fermi level. Below it they average 0.806 over 0.3 eV and 0.728 over 1.5 eV, and above it 1.119 and 1.818. Within 1.5 eV of the Fermi level, and averaged over about 0.1 eV, that density is highest (2.82) at +0.90 eV. It is lowest (0.22) at −1.25 eV.", "The remaining notes are on the crystal's structure and ground state.", "The crystal's relaxation moved far from the starting structure.", "The crystal's structure is within 0.1 Å of space group I4/mmm.", "The magnetic order is undecided, since no order with opposed spins was tried."]}, "run_times": {"this_property": ["Our DFT code, r²SCAN single point with density of states, 4 runs (9 atoms, 10×10×10 k-mesh for the density of states, spin-polarised): from 2.6 min (6×6×6 k-mesh) to 7.3 min (9×9×9 k-mesh) on 16 vCPUs (AMD EPYC), summing to 20 min.", "Of these, the runs added for the analysis of the shells (methods run: r²SCAN) used 2.5 vCPU-hours.", "Of these, the runs added for the analysis of the Fermi level (methods run: r²SCAN) used 2.9 vCPU-hours.", "A calculation may also rest on runs that weren't added for it."]}}